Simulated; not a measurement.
{"formula": "MgZrRhPd", "space_group": "F-43m", "property": "plasma frequency and Fermi velocity", "method": {"name": "r²SCAN", "program": "The DFT code and BoltzTraP2 26.3.1", "known_error": "In our tests on 28 metals, its plasma frequencies missed the measured ones by 13% in the median and were mostly too high, most of all in the magnets Fe and FeSn, at 1.7 and 2.6 times the measured."}, "notes": ["BoltzTraP2 interpolated the bands from 120 irreducible k-points. The sums over the Fermi surface are at 300 K, without spin–orbit coupling. The plasma frequency is Drude's, unscreened. All electrons are taken to have one mean free path λ, which isn't calculated. Correlations that make electrons heavier are left out."], "structure": {"cell": {"a": 6.445}, "sites": [["Mg", "4a", 0, 0, 0], ["Zr", "4b", 0.5, 0.5, 0.5], ["Rh", "4c", 0.25, 0.25, 0.25], ["Pd", "4d", 0.75, 0.75, 0.75]], "relaxed_in": "r²SCAN", "starting_structure": "a calculated one from the Alexandria database"}, "values": {"plasma_frequency_eV": 5.37, "rms_fermi_velocity_1e5_m_per_s": 5.9, "resistivity_times_mean_free_path_1e-16_ohm_m2": 10.3}, "ground_state": {"method": "r²SCAN", "program": "dft", "energy_above_hull_meV_per_atom": 51, "magnetic_order": "none"}, "notes_on_the_results": {"notes": ["On their own k-mesh, these sums have 0.53 states per eV and atom at the Fermi level."]}, "run_times": {"this_property": ["r²SCAN single point with band energies, 3 runs (4 atoms, 9×9×9 k-mesh): from 6 s (bands at 47 k-points) to 17 s (bands at 320 k-points) on 4 vCPUs (AMD EPYC), summing to 34 s.", "BoltzTraP2, band interpolation and Boltzmann transport, 2 runs (4 atoms, 3 bands): 6 s (120 irreducible k-points) and 7 s (47 irreducible k-points) on 4 vCPUs (AMD EPYC).", "Together these used 3.1 vCPU-minutes."]}}